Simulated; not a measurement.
{"formula": "CrFe5Ir6", "space_group": "Immm", "property": "relaxed structure and formation energy", "method": {"name": "r²SCAN", "program": "dft", "known_error": "On magnetic metals in our tests, it missed measured formation enthalpies by 0.08 eV per atom and volumes by 2% on average. Its competing phases and elements may have used any of our builds. Put on one zero, their energies agreed within 0.13 meV per atom in nine of ten, but about one magnetic run in fifty ended in another state."}, "notes": ["A learned potential took the relaxation's first steps, and DFT finished it. No distortion of lower symmetry was looked for, except any that an order of spins or orbitals brings, so the crystal may be unstable against one.", "The values with spin–orbit coupling rest on a further run, with no atom moved and the spins started along c. All the others leave it out.", "The hull is built from a list of measured and predicted phases of these elements, in the same method. Most of those were relaxed by a learned potential and then loosely by DFT, which in a few left the potential's cell as it was.", "In our tests the cohesive energies of 22 transition metals missed by 0.4 eV per atom on average, and a compound carries its elements' errors in proportion.", "The states at the Fermi level are averaged over about 0.1 eV.", "A label such as Fe1 counts that element's sites, in the structure's order.", "The formation energy is relative to antiferromagnetic bcc Cr, ferromagnetic bcc Fe and fcc Ir.", "Our list of phases has no other structure of this formula, so none was compared.", "r²SCAN puts the magnetic metals Cr, Fe and Co too low in energy beside many of their compounds, so one that has been made can seem unstable, most of all where that element is among its competing phases. In our tests, the formation energies of CoSb, Co₂P, Zr₂Co, HfCo₂, FeGe, FeSi and Cr₃Si lay about 0.1 to 0.2 eV per atom above measured ones, but those of Pt's alloys with Cr or Fe (CrPt₃, FePt, FePt₃ and Fe₃Pt) lay about as far below.", "r²SCAN can give a metal moments that are too large, or that the real one lacks, and can choose the wrong order."], "caution": "Some of these results are doubtful; see the notes after them.", "values": {"formation_energy_eV_per_atom": -0.18, "energy_above_hull_meV_per_atom": 28, "cohesive_energy_eV_per_atom": 5.98, "band_gap_eV": 0.0, "states_at_fermi_level_per_eV_per_atom": 0.43, "unenhanced_sommerfeld_coefficient_mJ_per_K2_per_mol_of_atoms": 1.01, "density_g_per_cm3": 15.33, "volume_Å3_per_atom": 13.4, "magnetic_order": "antiferromagnetic", "kind_of_order_is_decided_in_this_method": true, "net_moment_μB_per_formula_unit": 0.0, "formation_energy_with_spin_orbit_eV_per_atom": -0.176, "band_gap_with_spin_orbit_eV": 0.0, "states_at_fermi_level_with_spin_orbit_per_eV_per_atom": 0.46, "dimensions_of_bonding": 3, "is_polar": false, "nearest_neighbours_Å": {"Fe–Ir": 2.59, "Cr–Ir": 2.63}, "neighbours": {"Cr": "8 Ir (4 at 2.63 and 4 at 2.64 Å) and 4 Fe at 2.75 Å [cuboctahedron]", "Fe1": "8 Ir (4 at 2.60 and 4 at 2.61 Å) and 4 Fe at 2.82 Å [cuboctahedron]", "Fe2": "8 Ir (2 at 2.60, 4 at 2.61 and 2 at 2.63 Å) and 4 Fe (2 at 2.80 and 2 at 2.82 Å) [cuboctahedron]", "Fe3": "8 Ir (2 at 2.59, 4 at 2.63 and 2 at 2.64 Å), 2 Cr at 2.75 Å and 2 Fe at 2.80 Å [cuboctahedron]", "Ir1": "6 Fe (2 at 2.59, 2 at 2.60 and 2 at 2.63 Å), 2 Cr at 2.64 Å and 4 Ir at 2.79 Å [cuboctahedron]", "Ir2": "7 Fe at 2.60 to 2.64 Å, 1 Cr at 2.63 Å and 4 Ir at 2.79 Å [cuboctahedron]"}, "shortest_distances_of_other_pairs_Å": {"Cr–Cr": 3.95}, "lowest_mixture_of_other_formulas": [{"formula": "FeIr", "space_group": "Pm-3m", "share_of_atoms": 0.833, "formation_energy_eV_per_atom": -0.2, "structure_is_by_analogy": true}, {"formula": "CrIr", "space_group": "Pmma", "share_of_atoms": 0.167, "formation_energy_eV_per_atom": -0.249, "structure_is_by_analogy": true}], "energy_above_that_mixture_meV_per_atom": 28}, "structure": {"cell": {"a": 3.953, "b": 6.877, "c": 11.83}, "sites": [["Cr", "2a", 0, 0, 0], ["Fe", "2d", 0.5, 0, 0.5], ["Fe", "4i", 0, 0, 0.33], ["Fe", "4j", 0.5, 0, 0.1618], ["Ir", "4h", 0, 0.2462, 0.5], ["Ir", "8l", 0, 0.253, 0.167]], "relaxed_in": "r²SCAN", "before_relaxation": {"source": "a calculated one from the Alexandria database", "space_group": "Immm", "cell": {"a": 3.799, "b": 7.299, "c": 11.401}, "sites": [["Cr", "2a", 0, 0, 0], ["Fe", "2d", 0.5, 0, 0.5], ["Fe", "4i", 0, 0, 0.3355], ["Fe", "4j", 0.5, 0, 0.1645], ["Ir", "4h", 0, 0.2535, 0.5], ["Ir", "8l", 0, 0.2475, 0.1666]]}}, "notes_on_the_results": {"notes": ["In its magnetic order, a distortion shifts atoms by up to 0.06 Å, which is averaged out in the structure that is given."]}, "run_times": {"relaxation_and_ground_state": ["The learned potential PET-OMat, first guess at the structure, which DFT may not use (12 atoms): 8 s on 4 vCPUs (AMD EPYC).", "r²SCAN single point, 2 runs (12 atoms): 12 s (300 k-points, light settings) and 16 s (72 k-points, spin-polarised) on 4 vCPUs (AMD EPYC).", "r²SCAN single point, 48 runs (spin-polarised): from 7 s (12 atoms, 288 k-points, light settings) to 72 s (24 atoms, 288 k-points) on 16 vCPUs, summing to 18 min.", "r²SCAN relaxation (12 atoms, 288 k-points, spin-polarised, 12 steps): 4.0 min on 16 vCPUs (AMD EPYC).", "r²SCAN relaxation, 12 runs: from 7 s (12 atoms, 288 k-points, 4 steps) to 72 s (24 atoms, 135 k-points, spin-polarised, 6 steps) on 16 vCPUs (AMD EPYC), summing to 6.8 min.", "r²SCAN single point with band energies (24 atoms, 288 k-points, bands at 216 k-points, spin-polarised): 1.8 min on 16 vCPUs (AMD EPYC).", "r²SCAN single point with density of states (24 atoms, 60 k-points, 480-point k-mesh for the density of states, spin-polarised): 43 s on 16 vCPUs (AMD EPYC).", "r²SCAN+SOC single point with density of states (24 atoms, 60 k-points, 480-point k-mesh for the density of states): 2.9 min on 16 vCPUs (AMD EPYC).", "Together these used 9.2 vCPU-hours."]}}